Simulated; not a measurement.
{"material": "amorphous Si₆₀Sr₂₆Al₁₄ oxynitride with 51% N", "family": "silicate glasses and oxynitrides", "design": {"base": "Si", "second": "Al", "second_percent": 14, "third": "Sr", "third_percent": 26, "fourth": null, "fourth_percent": 0, "nitrogen": 51}, "nominal_atomic_percent": {"Al": 6.01, "N": 29.12, "O": 27.98, "Si": 25.74, "Sr": 11.16}, "method": "One cell of this glass, which learned potentials quenched from the melt and DFT then relaxed. One cell's values scatter about the glass's. Springs kept the hot anions from pairing. So fast a quench leaves more disorder than a real glass has, and the composition may really crystallise or unmix. VASP then calculated the cells in r²SCAN+rVV10 at one k-point, without spin. A cell counts as relaxed if no force is over 0.15 eV/Å. A learned potential proposes how the ions follow a strain or a field, and directions in which it slides are pinned. That can leave one cell's modulus a fifth too high. The moduli are Voigt's averages, an upper bound. Neighbours are counted within 1.32 times the cation's usual distance to its three nearest anions, and their means are over the cations. The mean bond length averages each kind of bond's median. The formation energy is from the elements' crystals and molecules, whose runs had their own cutoff and k-meshes, with no correction. The electrons' responses are plain r²SCAN's. The spectrum is of independent electrons on a finer mesh, with the empty bands raised by HSE06's shift. Tauc's line is fitted where α is 30,000 to 200,000 per cm, and no gap is given where it ends well below the cells' lowest transitions. The index is at 633 nm, from ε∞ in a finite field, with that spectrum's dispersion.", "check_against_measurements": {"summary": "Against measurements on dense films and bulk glasses of oxides and oxynitrides, this method's mean error, and its root-mean-square error in a change, were: density 1% low and 5% (45 cases); Young's modulus 18% low and 21% (29 cases); index 1% high and 3% (34 cases); dielectric constant κ 3% low and 37% (76 cases); Tauc gap 13% low and 23% (31 cases, and 1 with no value). Over amorphous materials of all sorts, they were 1% high and 2% for 50 bond lengths, and 1% high and 13% for 53 coordination numbers. No formation energy or thermal conductivity was compared.", "properties": {"density": {"bar": "met", "least_change_taken_as_resolved": "12%"}, "Young's modulus": {"bar": "missed, with an error in a change of 21% (23% among films), against a bar of 11% and 64% for predicting no change", "least_change_taken_as_resolved": "26%"}, "refractive index": {"bar": "missed, with an error in a change of 4.1% among films, against a bar of 3.5% and 19% for predicting no change", "least_change_taken_as_resolved": "7%"}, "dielectric constant κ": {"bar": "missed, with an error in a change of 37% (45% among films), against a bar of 15% and 90% for predicting no change", "least_change_taken_as_resolved": "57%"}, "Tauc gap": {"bar": "missed, with an error in a change of 23%, against a bar of 9% and 39% for predicting no change", "least_change_taken_as_resolved": "26%"}, "mean bond length": {"bar": "missed, with an error in a change of 2.7% among films, against a bar of 2% and 22% for predicting no change", "least_change_taken_as_resolved": "4%"}, "mean coordination number": {"bar": "missed, with an error in a change of 13% (15% among films), against a bar of 10% and 69% for predicting no change", "least_change_taken_as_resolved": "17%"}}}, "atoms_in_the_cell": {"Al": 6, "N": 28, "O": 28, "Si": 25, "Sr": 11}, "density_g_per_cm3": 3.355, "youngs_modulus_gpa": 107.44, "mean_coordination": 4.714, "mean_bond_length_angstrom": 2.085, "formation_energy_ev_per_atom": -2.133, "static_dielectric_constant": 10.566, "refractive_index": 1.821, "tauc_gap_ev": 4.756, "bulk_modulus_gpa": 77.077, "shear_modulus_gpa": 42.377, "electronic_dielectric_constant": 3.231, "hse06_gap_between_levels_at_gamma_ev": 4.204, "failures": [], "structure_from_the_learned_potential": {"cubic_cell_side_angstrom": 10.994, "positions_angstrom": {"Al": [[1.387, 6.176, 0.042], [3.65, 7.465, 9.61], [1.371, 8.12, 7.154], [4.188, 7.682, 6.705], [1.627, 0.012, 7.722], [4.067, 4.851, 4.622]], "N": [[9.947, 4.142, 2.929], [10.789, 9.49, 0.817], [1.78, 1.653, 6.9], [2.988, 6.804, 0.263], [8.347, 4.048, 5.115], [3.425, 10.403, 7.475], [5.906, 8.249, 7.126], [0.447, 9.806, 6.958], [7.545, 6.348, 3.726], [3.613, 0.703, 4.838], [3.83, 0.683, 10.042], [8.535, 6.395, 8.851], [1.071, 10.981, 9.542], [6.039, 10.944, 8.359], [2.85, 3.485, 5.366], [8.416, 8.727, 2.434], [9.523, 7.969, 4.891], [2.827, 7.439, 7.983], [8.397, 9.639, 7.05], [3.472, 5.32, 2.919], [10.294, 7.022, 2.394], [2.188, 10.773, 1.186], [4.352, 3.655, 10.038], [7.217, 2.006, 6.728], [0.0, 2.796, 5.121], [9.555, 0.534, 10.472], [10.05, 8.905, 9.196], [5.862, 4.087, 4.905]], "O": [[4.48, 1.995, 1.355], [10.513, 7.456, 7.19], [0.726, 9.931, 3.377], [1.114, 4.182, 7.479], [8.391, 0.39, 2.173], [6.883, 9.94, 0.49], [10.608, 5.465, 5.215], [9.017, 3.566, 8.934], [9.008, 7.589, 0.095], [5.368, 5.651, 0.868], [9.104, 5.051, 0.846], [6.191, 10.299, 3.005], [0.801, 5.029, 1.193], [10.861, 1.015, 1.936], [6.905, 4.499, 10.076], [2.164, 2.231, 10.968], [3.792, 8.881, 5.29], [0.158, 6.468, 9.92], [1.297, 7.404, 5.507], [4.544, 2.036, 7.032], [4.447, 9.087, 9.78], [7.048, 4.637, 7.467], [8.789, 2.502, 0.899], [5.781, 10.716, 5.95], [7.233, 3.802, 2.577], [4.987, 6.234, 9.386], [4.414, 7.807, 2.221], [4.271, 6.211, 5.747]], "Si": [[3.997, 10.405, 5.832], [7.078, 3.574, 6.174], [9.94, 9.153, 7.503], [10.597, 10.21, 10.187], [9.987, 4.037, 4.675], [0.723, 10.525, 1.902], [3.237, 1.896, 5.969], [7.432, 10.056, 1.991], [7.199, 4.732, 3.99], [10.361, 5.426, 1.862], [1.231, 3.172, 6.218], [8.853, 7.41, 3.488], [4.408, 10.513, 8.892], [6.729, 9.686, 7.191], [8.655, 3.813, 1.806], [8.014, 4.805, 8.874], [9.746, 7.234, 9.64], [10.71, 7.037, 5.543], [3.905, 2.296, 10.863], [9.7, 8.31, 1.368], [5.892, 1.112, 7.026], [5.35, 4.944, 10.38], [4.047, 6.296, 1.652], [2.197, 0.528, 10.694], [9.451, 1.007, 1.072]], "Sr": [[7.831, 6.805, 6.503], [3.516, 4.72, 7.738], [10.395, 0.155, 4.962], [4.502, 10.095, 1.176], [1.926, 3.138, 2.674], [6.781, 7.991, 10.011], [5.815, 8.131, 4.07], [0.207, 2.805, 9.261], [5.695, 1.73, 3.417], [7.53, 1.759, 9.619], [2.134, 7.943, 3.404]]}}, "structure_relaxed_by_dft": {"cubic_cell_side_angstrom": 10.971, "positions_angstrom": {"Al": [[1.405, 6.125, 0.024], [3.658, 7.449, 9.595], [1.372, 8.099, 7.14], [4.188, 7.658, 6.691], [1.626, 0.01, 7.709], [4.045, 4.839, 4.611]], "N": [[9.911, 4.13, 2.915], [10.763, 9.485, 0.823], [1.78, 1.659, 6.904], [2.996, 6.773, 0.254], [8.318, 4.022, 5.095], [3.421, 10.382, 7.462], [5.899, 8.234, 7.107], [0.448, 9.785, 6.94], [7.52, 6.333, 3.714], [3.6, 0.699, 4.827], [3.821, 0.683, 10.017], [8.515, 6.378, 8.835], [1.073, 10.942, 9.526], [6.032, 10.915, 8.345], [2.831, 3.483, 5.36], [8.399, 8.708, 2.435], [9.497, 7.939, 4.891], [2.828, 7.417, 7.971], [8.386, 9.635, 7.009], [3.447, 5.312, 2.915], [10.278, 7.0, 2.394], [2.195, 10.745, 1.203], [4.323, 3.663, 10.004], [7.22, 1.999, 6.739], [10.964, 2.767, 5.103], [9.541, 0.55, 10.438], [10.001, 8.896, 9.178], [5.839, 4.072, 4.902]], "O": [[4.487, 1.991, 1.342], [10.495, 7.436, 7.181], [0.695, 9.932, 3.386], [1.081, 4.181, 7.458], [8.418, 0.398, 2.194], [6.896, 9.955, 0.491], [10.592, 5.439, 5.191], [9.002, 3.546, 8.918], [8.999, 7.575, 0.099], [5.369, 5.629, 0.884], [9.078, 5.049, 0.826], [6.192, 10.298, 3.007], [0.798, 4.985, 1.169], [10.869, 1.054, 1.906], [6.892, 4.459, 10.069], [2.154, 2.224, 10.957], [3.795, 8.858, 5.28], [0.179, 6.474, 9.893], [1.298, 7.387, 5.492], [4.541, 2.044, 7.005], [4.447, 9.07, 9.768], [7.028, 4.621, 7.463], [8.743, 2.502, 0.885], [5.768, 10.703, 5.937], [7.195, 3.798, 2.562], [5.006, 6.235, 9.374], [4.406, 7.799, 2.207], [4.255, 6.192, 5.737]], "Si": [[3.99, 10.383, 5.823], [7.056, 3.559, 6.166], [9.921, 9.129, 7.484], [10.57, 10.193, 10.168], [9.957, 4.012, 4.659], [0.721, 10.517, 1.905], [3.223, 1.896, 5.955], [7.443, 10.052, 2.001], [7.166, 4.721, 3.981], [10.344, 5.405, 1.847], [1.217, 3.166, 6.201], [8.835, 7.383, 3.482], [4.403, 10.49, 8.876], [6.719, 9.672, 7.167], [8.617, 3.816, 1.79], [7.996, 4.786, 8.868], [9.732, 7.217, 9.618], [10.688, 7.007, 5.534], [3.893, 2.296, 10.831], [9.69, 8.294, 1.372], [5.887, 1.117, 7.024], [5.344, 4.935, 10.368], [4.037, 6.277, 1.646], [2.192, 0.519, 10.683], [9.444, 1.027, 1.061]], "Sr": [[7.806, 6.772, 6.491], [3.477, 4.719, 7.738], [10.324, 0.133, 4.972], [4.511, 10.084, 1.175], [1.884, 3.093, 2.662], [6.795, 8.018, 9.98], [5.814, 8.125, 4.041], [0.205, 2.778, 9.233], [5.673, 1.739, 3.406], [7.507, 1.753, 9.618], [2.142, 7.96, 3.395]]}}, "run_times": ["melt and quench on the learned potential PET-MAD-S 1.6 (with VASP's single points, to correct its pressure), 6 runs (98 to 103 atoms): 5,644 to 8,745 s each on 4 vCPUs (AMD EPYC).", "r²SCAN+rVV10 relaxation in VASP, 6 runs (98 to 103 atoms): 237 to 778 s each on 16 vCPUs (AMD EPYC, Intel Xeon).", "r²SCAN response to a field in VASP, 4 runs (98 to 103 atoms): 932 to 2,031 s each on 16 vCPUs (AMD EPYC, Intel Xeon).", "r²SCAN+rVV10 force constants in VASP, 4 runs (98 to 103 atoms): 498 to 641 s each on 16 vCPUs (AMD EPYC).", "r²SCAN+rVV10 elastic constants in VASP, 6 runs (98 to 103 atoms): 645 to 1,466 s each on 16 vCPUs (AMD EPYC, Intel Xeon).", "HSE06 levels in VASP, 4 runs (98 to 103 atoms): 167 to 198 s each on 16 vCPUs (AMD EPYC).", "r²SCAN optical spectrum in VASP, 4 runs (98 to 103 atoms): 361 to 850 s each on 16 vCPUs (AMD EPYC, Intel Xeon)."]}